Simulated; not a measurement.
{"material": "amorphous SiO₂/largely crystalline HfO₂ with an oxide layer of 75% Sr and 25% Eu", "family": "dipole layers between amorphous silica and largely crystalline hafnia", "design": {"dopant": "Eu", "codopant": "Sr", "share": 75}, "added_cations_1e14_per_cm2": {"Eu": 1.81, "Sr": 5.44}, "method": "Learned potentials made this structure. NEP89 quenched the two films, and PET-MAD relaxed them, and then, with every mass set to 25 u, melted the middle of the stack at 5000 K, held it at 3200 K for 4.5 ps, cooled it to 1400 K in 9 ps and then to 100 K, and relaxed it. r²SCAN in VASP at 420 eV (PAW, Γ point, dipole correction) then relaxed it for up to 12 steps, towards 0.12 eV/Å. Atoms tagged 0 stayed where the potentials put them, and those tagged 2 moved as one body. A threshold shift is the vacuum step of a blank, which is the same stack with a layer of HfO₂, less this stack's. The learned potential is poor for open 4f shells, so it melted Y in place of Eu, and only the DFT relaxation tells the two apart. There Eu is trivalent, with its 4f electrons held in the core, so their levels are left out of the gap. Our DFT code has no PAW file of Eu, Gd or Yb with 4f in the core, so VASP calculated these cells. The undoped ones are our DFT code's.", "check_against_measurements": "This method missed its check: for six elements, differences between mean shifts were 0.32 V off, where 0.25 was allowed and predicting no change gives 0.44. That supports a large change's direction, and not its size. The other quantities are unchecked. No measured shift was compared for Eu. Measured with Sr alone, in other stacks: the most negative of five caps of unknown dose (Kirsch et al., Applied Physics Letters, 2008), whose shifts were 0.25 to 0.6 V in size (Sivasubramani et al., VLSI Symposium 2007).", "limits": "There is no silicon channel, gate metal or fixed charge, and the layer was put at the interface by hand. The potentials have no explicit long-range electrostatics. PET-MAD's energies favour large dipoles more than r²SCAN's do, so it probably exaggerates differences between layers. The slab's free faces can set its gap. The melt's height is fixed by an assumed volume for each oxide, which the added thickness mostly repeats.", "note": "This is one small glass. Its step scatters from glass to glass by 0.6 to 1.2 V, depending on the layer, so only the mean of many is a prediction. A state's shares are of its weight inside VASP's PAW spheres, and another division would give other shares.", "zero_of_the_shifts": "The blank only adds HfO₂ to HfO₂, which should shift nothing, yet its vacuum step lies 0.26 ± 0.05 V from that of the stack with no layer, for an unknown cause. So the zero of these shifts is unsure by about that much, and those from the blank were mostly more negative than the measured ones.", "threshold_shift_of_all_cells_V": {"mean": -1.008, "standard_error": 0.083, "cells": 128, "mean_from_the_stack_with_no_layer": -0.743}, "r2SCAN": {"vacuum_step_hafnia_less_silica_eV": -1.592, "slab_gap_eV": 4.057, "highest_filled_state_shares": {"Si": 0.0, "O": 0.97, "Hf": 0.0, "Eu": 0.03, "Sr": 0.0}, "lowest_empty_state_shares": {"Si": 0.0, "O": 0.15, "Hf": 0.85, "Eu": 0.0, "Sr": 0.0}, "threshold_shift_V": 0.2, "largest_force_left_eV_per_angstrom": 0.386, "dopants": {"Eu": {"effective_coordination_number": 5.42, "oxygen_bond_angstrom": 2.291, "share_of_its_oxygens_on_Si": 0.73, "share_of_its_oxygens_on_Hf": 0.27}, "Sr": {"effective_coordination_number": 5.11, "oxygen_bond_angstrom": 2.553, "share_of_its_oxygens_on_Si": 0.52, "share_of_its_oxygens_on_Hf": 0.48}}, "Si_O_Si_bridges": 42, "oxygens_on_one_Si": 12, "O_O_bonds": 0}, "structure_from_the_learned_potentials": {"cell_angstrom": [10.5, 10.5, 29.0], "elements": "Si O O O O O O O O O Si Si O Si O O O O O Si O O Si Si Si O O Si O O O O O Si Si Si Si O O O Si O Si O O Si O Si O O O O O O O Si Si O O Si O Si Si O O Si O O O O O Si Hf Hf O Hf Hf O O O Hf O Hf O O O O O O O O O O O Hf Hf O O O O O O O O O O O Hf O O O Hf O Hf Hf O Hf O O Hf O Hf Hf O O Hf O O Hf O O Hf Hf O Hf O O O Hf O Hf O O Hf O O O Eu Eu Sr O Sr Sr Sr O O O O O Sr Sr", "tags": "01001000000011111010000110011010001111010101011010101011001001100001111011121212221222222221112211222112122112121211121212221112211121211112122111111111111111111", "positions_angstrom": [[1.001, 0.464, 6.272], [0.989, 9.429, 10.065], [0.733, 9.462, 5.645], [10.414, 1.648, 5.93], [2.889, 9.697, 12.183], [9.079, 9.995, 8.609], [3.467, 5.588, 7.484], [7.79, 6.24, 5.284], [2.524, 7.428, 5.658], [0.857, 7.606, 7.596], [3.625, 1.691, 6.735], [9.263, 5.832, 5.866], [3.417, 3.28, 12.021], [4.483, 9.857, 11.805], [5.487, 3.92, 17.76], [9.573, 2.143, 12.924], [6.883, 6.469, 11.741], [1.061, 4.887, 7.833], [5.385, 4.507, 10.774], [0.24, 6.236, 8.226], [2.949, 3.075, 7.222], [9.174, 3.035, 7.963], [0.988, 7.881, 5.994], [6.932, 4.927, 11.18], [4.173, 3.476, 10.576], [4.939, 6.402, 5.335], [7.831, 2.153, 5.905], [2.383, 4.32, 12.83], [0.2, 6.392, 9.835], [4.55, 7.909, 7.416], [5.074, 0.615, 12.603], [6.599, 3.22, 7.963], [0.977, 0.293, 7.877], [2.572, 4.368, 8.096], [9.778, 0.84, 11.977], [0.056, 10.483, 9.207], [0.426, 6.343, 11.463], [7.374, 8.889, 10.418], [10.41, 6.859, 5.274], [5.312, 8.477, 12.082], [3.802, 6.824, 6.451], [7.74, 2.314, 10.13], [9.294, 2.764, 6.34], [7.841, 4.798, 9.816], [5.089, 1.95, 6.068], [6.318, 7.794, 10.997], [3.024, 4.037, 9.599], [7.906, 3.385, 8.94], [1.428, 5.061, 11.758], [3.947, 0.714, 7.969], [5.434, 1.46, 17.542], [9.305, 6.053, 7.49], [10.249, 1.087, 10.386], [6.349, 5.993, 7.445], [4.85, 2.064, 10.084], [5.45, 2.734, 16.493], [7.565, 9.588, 8.939], [6.233, 4.165, 5.509], [1.242, 7.701, 11.959], [6.339, 5.727, 5.839], [6.504, 0.295, 8.714], [4.985, 0.678, 9.187], [1.383, 9.27, 11.636], [2.498, 0.951, 5.824], [7.126, 8.416, 7.92], [6.422, 2.822, 6.376], [9.533, 4.225, 5.614], [9.641, 6.173, 12.357], [5.542, 7.199, 9.705], [6.729, 2.88, 15.547], [4.517, 10.012, 10.189], [5.906, 7.376, 8.151], [1.878, 2.705, 19.492], [8.894, 2.712, 19.481], [8.899, 1.348, 17.803], [8.893, 6.985, 23.298], [5.256, 8.191, 19.65], [1.889, 8.239, 21.713], [3.601, 9.44, 20.066], [1.892, 0.264, 21.908], [3.642, 9.651, 22.197], [5.392, 8.239, 21.715], [7.258, 5.274, 17.847], [0.145, 5.835, 23.721], [3.642, 3.028, 23.668], [8.892, 5.512, 21.911], [0.142, 8.275, 23.67], [5.39, 2.988, 21.712], [7.138, 3.027, 23.667], [7.141, 8.277, 23.673], [3.643, 0.588, 23.722], [3.377, 10.267, 16.029], [3.778, 4.165, 20.003], [5.309, 9.471, 18.13], [3.642, 4.4, 22.197], [0.142, 9.65, 22.199], [8.717, 6.647, 18.28], [3.845, 5.848, 16.433], [0.143, 3.026, 23.666], [7.141, 0.588, 23.726], [1.892, 2.99, 21.712], [7.095, 1.538, 19.625], [0.174, 4.136, 19.975], [3.643, 5.837, 23.724], [1.919, 9.349, 18.114], [8.891, 8.239, 21.715], [5.394, 0.264, 21.907], [0.153, 0.126, 18.085], [8.98, 4.084, 17.97], [5.391, 5.514, 21.908], [0.19, 6.852, 19.822], [7.142, 9.65, 22.201], [1.994, 4.168, 18.035], [1.894, 6.984, 23.295], [5.446, 2.748, 19.599], [1.805, 1.416, 17.836], [7.156, 0.004, 18.066], [8.891, 0.263, 21.912], [3.626, 6.936, 19.9], [5.393, 1.735, 23.295], [7.143, 9.067, 20.01], [8.892, 1.735, 23.297], [5.392, 6.985, 23.297], [7.14, 5.838, 23.721], [4.065, 2.949, 15.679], [3.549, 0.175, 17.935], [3.709, 1.661, 19.526], [0.143, 0.587, 23.722], [1.893, 1.736, 23.295], [7.344, 10.052, 16.191], [0.156, 9.405, 20.026], [1.904, 8.039, 19.644], [7.141, 4.401, 22.197], [0.122, 1.622, 19.701], [0.143, 4.4, 22.196], [8.901, 9.318, 18.176], [7.125, 4.133, 19.966], [7.28, 5.904, 16.018], [9.063, 8.081, 19.689], [1.895, 5.514, 21.905], [0.178, 5.434, 18.271], [3.638, 8.278, 23.667], [8.891, 2.989, 21.713], [3.742, 5.564, 18.419], [1.949, 6.696, 18.077], [0.345, 5.594, 16.197], [1.556, 3.395, 13.903], [6.986, 1.796, 11.984], [2.281, 4.497, 15.764], [5.541, 5.207, 14.492], [5.758, 6.486, 18.63], [8.651, 8.024, 16.096], [2.06, 8.232, 15.998], [9.513, 4.404, 13.783], [3.2, 5.334, 13.776], [0.025, 9.965, 16.174], [0.476, 10.307, 12.534], [7.24, 4.027, 12.502], [8.329, 0.154, 12.164], [8.787, 1.136, 15.302], [3.069, 1.204, 14.139]]}, "structure_after_r2SCAN": {"cell_angstrom": [10.5, 10.5, 29.0], "elements": "Si O O O O O O O O O Si Si O Si O O O O O Si O O Si Si Si O O Si O O O O O Si Si Si Si O O O Si O Si O O Si O Si O O O O O O O Si Si O O Si O Si Si O O Si O O O O O Si Hf Hf O Hf Hf O O O Hf O Hf O O O O O O O O O O O Hf Hf O O O O O O O O O O O Hf O O O Hf O Hf Hf O Hf O O Hf O Hf Hf O O Hf O O Hf O O Hf Hf O Hf O O O Hf O Hf O O Hf O O O Eu Eu Sr O Sr Sr Sr O O O O O Sr Sr", "tags": "01001000000011111010000110011010001111010101011010101011001001100001111011121212221222222221112211222112122112121211121212221112211121211112122111111111111111111", "positions_angstrom": [[1.001, 0.464, 6.272], [0.992, 9.398, 10.028], [0.733, 9.462, 5.645], [10.414, 1.648, 5.93], [2.944, 9.622, 12.164], [9.079, 9.995, 8.609], [3.467, 5.588, 7.484], [7.79, 6.24, 5.284], [2.524, 7.428, 5.658], [0.857, 7.606, 7.596], [3.625, 1.691, 6.735], [9.263, 5.832, 5.866], [3.503, 3.252, 11.886], [4.532, 9.833, 11.775], [6.287, 3.478, 17.098], [9.827, 2.254, 12.695], [6.961, 6.474, 11.686], [1.061, 4.887, 7.833], [5.489, 4.504, 10.717], [0.24, 6.236, 8.226], [2.949, 3.075, 7.222], [9.174, 3.035, 7.963], [0.988, 7.881, 5.994], [7.043, 4.921, 11.09], [4.278, 3.476, 10.478], [4.939, 6.402, 5.335], [7.831, 2.153, 5.905], [2.492, 4.335, 12.61], [0.134, 6.424, 9.849], [4.55, 7.909, 7.416], [5.099, 0.605, 12.541], [6.599, 3.22, 7.963], [0.977, 0.293, 7.877], [2.572, 4.368, 8.096], [9.906, 0.955, 11.775], [0.07, 10.445, 9.156], [0.427, 6.358, 11.475], [7.393, 8.906, 10.425], [10.41, 6.859, 5.274], [5.353, 8.446, 12.089], [3.802, 6.824, 6.451], [7.721, 2.402, 10.203], [9.294, 2.764, 6.34], [7.916, 4.855, 9.718], [5.089, 1.95, 6.068], [6.351, 7.793, 10.976], [3.098, 4.083, 9.57], [7.906, 3.385, 8.94], [1.432, 5.063, 11.636], [3.947, 0.714, 7.969], [6.108, 1.059, 16.88], [9.305, 6.053, 7.49], [10.344, 1.152, 10.214], [6.349, 5.993, 7.445], [4.883, 2.062, 9.998], [6.056, 2.339, 15.813], [7.565, 9.588, 8.939], [6.233, 4.165, 5.509], [1.266, 7.716, 11.956], [6.339, 5.727, 5.839], [6.504, 0.295, 8.714], [4.993, 0.663, 9.173], [1.43, 9.271, 11.585], [2.498, 0.951, 5.824], [7.126, 8.416, 7.92], [6.422, 2.822, 6.376], [9.533, 4.225, 5.614], [9.761, 6.248, 12.553], [5.547, 7.206, 9.706], [7.244, 2.31, 14.728], [4.531, 9.977, 10.164], [5.906, 7.376, 8.151], [2.625, 2.268, 18.863], [9.613, 2.277, 18.826], [9.613, 0.906, 17.171], [9.652, 6.561, 22.628], [6.01, 7.793, 19.002], [2.648, 7.815, 21.044], [4.35, 9.038, 19.388], [2.652, -0.16, 21.239], [4.401, 9.227, 21.528], [6.151, 7.815, 21.046], [7.967, 4.846, 17.294], [0.904, 5.411, 23.052], [4.401, 2.604, 22.999], [9.651, 5.088, 21.242], [0.901, 7.851, 23.001], [6.15, 2.564, 21.042], [7.897, 2.603, 22.998], [7.901, 7.853, 23.003], [4.402, 0.164, 23.052], [4.131, 9.872, 15.439], [4.56, 3.736, 19.37], [6.072, 9.05, 17.481], [4.402, 3.976, 21.528], [0.901, 9.226, 21.53], [9.373, 6.178, 17.847], [4.639, 5.615, 15.966], [0.902, 2.603, 22.997], [7.9, 0.164, 23.057], [2.652, 2.566, 21.043], [7.82, 1.105, 18.951], [0.834, 3.714, 19.381], [4.402, 5.413, 23.055], [2.642, 8.92, 17.436], [9.65, 7.815, 21.046], [6.153, -0.16, 21.238], [0.924, -0.261, 17.421], [9.687, 3.648, 17.318], [6.15, 5.09, 21.239], [0.92, 6.5, 19.25], [7.901, 9.226, 21.532], [2.66, 3.768, 17.539], [2.653, 6.56, 22.626], [6.189, 2.296, 18.926], [2.587, 1.012, 17.178], [7.934, -0.47, 17.394], [9.65, -0.161, 21.243], [4.37, 6.569, 19.311], [6.152, 1.311, 22.626], [7.914, 8.677, 19.318], [9.651, 1.311, 22.628], [6.151, 6.561, 22.628], [7.9, 5.414, 23.052], [4.599, 2.686, 15.193], [4.317, -0.265, 17.331], [4.448, 1.244, 18.902], [0.902, 0.164, 23.053], [2.652, 1.313, 22.626], [8.066, 9.54, 15.551], [0.919, 9.029, 19.372], [2.639, 7.642, 18.981], [7.9, 3.977, 21.527], [0.867, 1.22, 19.002], [0.902, 3.976, 21.527], [9.733, 8.861, 17.431], [7.867, 3.696, 19.309], [8.012, 5.47, 15.45], [9.811, 7.729, 19.031], [2.654, 5.091, 21.236], [0.803, 5.088, 17.795], [4.397, 7.854, 22.998], [9.65, 2.565, 21.044], [4.495, 5.189, 17.912], [2.667, 6.21, 17.519], [0.816, 5.493, 15.773], [1.769, 3.391, 13.736], [7.073, 1.84, 12.258], [2.839, 4.419, 15.403], [5.974, 5.557, 14.011], [6.489, 6.053, 18.081], [9.464, 7.536, 15.26], [2.752, 7.973, 15.185], [9.674, 4.285, 13.893], [3.399, 5.427, 13.415], [0.907, 9.779, 15.462], [0.58, 10.406, 12.411], [7.387, 4.119, 12.447], [8.516, 0.208, 12.12], [9.467, 0.695, 14.68], [3.07, 1.048, 14.091]]}, "run_times": ["melt and quench of 2 cells with the learned potential PET-MAD, 64 runs (161 atoms): 1,931 to 5,747 s each on 4 vCPUs (AMD EPYC, Intel Xeon).", "r²SCAN relaxation in VASP, 128 runs (161 atoms): 1,063 to 5,224 s each on 16 vCPUs (AMD EPYC, Intel Xeon).", "HSE06 single point in VASP, 4 runs (161 atoms): 1,303 to 2,457 s each on 16 vCPUs (AMD EPYC, Intel Xeon)."]}